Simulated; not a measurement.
{"formula": "CmCl3", "space_group": "P6_3/m", "property": "altermagnetism and spin splitting", "method": {"name": "r²SCAN", "program": "dft", "known_error": "Its classing of a given order agreed with a second analysis for all 137 antiferromagnets in our tests, so it is as sure as the calculated order and structure."}, "notes": ["These values belong to the calculated collinear order, which may well not be the real one, and another order would have others.", "The values leave out spin–orbit coupling.", "The remaining notes are on the crystal's structure and ground state.", "Nearly all the compounds of Cm from which the hull is built are copies of like elements' compounds, so a missing competing phase is likelier than usual.", "The gap of a halide in r²SCAN is typically 25 to 35% too narrow, by our tests.", "With spin–orbit coupling a gap in r²SCAN is usually too narrow, so it needn't be nearer the real one than the gap without.", "r²SCAN can choose the wrong magnetic order, or give one to a crystal that really has none."], "values": {"is_altermagnet": false, "largest_spin_moment_within_a_sphere_μB": 6.77}, "structure": {"cell": {"a": 7.446, "c": 4.196}, "sites": [["Cm", "2c", "1/3", "2/3", 0.25], ["Cl", "6h", 0.3902, 0.0869, 0.25]], "relaxed_in": "r²SCAN", "starting_structure": "a measured one from the Crystallography Open Database"}, "ground_state": {"method": "r²SCAN", "program": "dft", "energy_above_hull_meV_per_atom": 0, "magnetic_order": "antiferromagnetic"}, "notes_on_the_results": {"notes": ["In the calculated order, spins are opposed in all of the Cm–Cm pairs at 4.20 Å and in half at 4.78 Å. The real crystal's pattern can be another.", "It isn't an altermagnet, since a translation takes one spin's atoms to the other's, which makes the two spins' bands the same at every k-point. None of the orders that were searched is one."]}}